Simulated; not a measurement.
{"formula": "EuNiB3O7", "space_group": "Cmme", "property": "magnetic ground state among collinear orders", "method": {"name": "r²SCAN+U (U = 2.4 eV on Ni)", "program": "dft", "known_error": "On oxides and halides with a U in our tests, it told rightly whether a magnet has a net moment or is an antiferromagnet in 158 of 184, missed measured ordered moments by 0.3 μB on average, and gave an order to 10 of 11 that really have none. Its competing phases and elements may have used any of our builds. Put on one zero, their energies agreed within 0.13 meV per atom in nine of ten, but about one magnetic run in fifty ended in another state."}, "notes": ["The moments are spins alone, and a site's is that within a sphere whose radius is about 0.4 of its atom's shortest bond.", "A label such as O2 counts that element's sites, in the structure's order.", "The polarisation is averaged over about 0.1 eV.", "r²SCAN can make the volume of a compound of divalent Eu 5% too small. It also binds trivalent Eu too weakly, by about 0.6 eV for each Eu atom beyond its usual error, in our test against measurement."], "caution": "Some of these results are doubtful; see the notes after them.", "values": {"magnetic_order": "ferromagnetic", "kind_of_order_is_decided_in_this_method": false, "net_moment_μB_per_formula_unit": 8.0, "magnetisation_T": 0.88, "site_moments_μB": {"Eu": 6.21, "Ni": 1.58, "O2": -0.04}, "spin_polarisation_at_fermi_level_percent": 100, "whole_band_gap_of_the_insulating_spin_eV": 4.28, "list_of_orders": [{"order": "spins opposed in half of the Ni–Ni pairs at 3.98 Å, none at 4.54 Å and half at 5.88 Å", "energy_meV_per_magnetic_atom": -3.0}, {"order": "spins opposed in half of the Ni–Ni pairs at 3.98 Å, all at 4.54 Å and half at 5.88 Å", "energy_meV_per_magnetic_atom": -2.2}, {"order": "parallel spins", "energy_meV_per_magnetic_atom": 0}, {"order": "spins opposed in all of the Ni–Ni pairs at 3.98 Å, all at 4.54 Å and none at 5.88 Å", "energy_meV_per_magnetic_atom": 7.0}, {"order": "Eu opposed to Ni", "energy_meV_per_magnetic_atom": 13.0}]}, "structure": {"cell": {"a": 7.953, "b": 11.764, "c": 4.546}, "sites": [["Eu", "4e", 0.25, 0.25, 0], ["Ni", "4c", 0, 0, 0], ["B", "4b", 0.25, 0, 0.5], ["B", "8m", 0, 0.1364, 0.4573], ["O", "4g", 0, 0.25, 0.3228], ["O", "8m", 0, 0.1408, 0.7677], ["O", "16o", 0.1481, 0.0761, 0.3144]], "relaxed_in": "r²SCAN+U (U = 2.4 eV on Ni)", "starting_structure": "a guess, made by putting other elements into another crystal's structure, and relaxing or resizing it with learned potentials"}, "ground_state": {"method": "r²SCAN+U", "program": "dft", "energy_above_hull_meV_per_atom": 0}, "notes_on_the_results": {"notes": ["Opposed spins lay about as low or lower in the rougher runs, and that order may not have been relaxed in the structure by which parallel spins then gained, so the kind of order isn't decided.", "By their coarse meshes of k-points, the list's energies can be several meV off.", "Its Eu has a moment of about 6 μB, which marks it as trivalent, or nearly so. The real trivalent ion has no moment in its ground state, since its orbital moment, which is left out here, cancels its spin. r²SCAN+U also puts its one empty majority-spin 4f level at or just above the Fermi level, which closes any real gap or makes it far too narrow.", "This is the lowest state found from 21 collinear starts. The list's distances and energies, per Eu or Ni atom, are from rougher runs with fewer k-points, on the structure to which parallel spins first relaxed. With the two compared states relaxed and with the full k-points, the best other state (spins opposed in all of the pairs at 3.98 Å, none at 4.54 Å and all at 5.88 Å) lies 19.5 meV per Eu or Ni atom higher. The list leaves out further states, from +7.5 up.", "Parallel spins gain 13.7 meV per Eu or Ni atom in another structure, to which an opposed order led. Much of that gain may come from another filling of the f orbitals, and not from the atoms' moves.", "Another order, which lay 7.5 meV per Eu or Ni atom above parallel spins in the rougher runs, has no final run on this state's structure. So their lead may be smaller.", "The electrons with a U may settle in several states, and this is the lowest that a search found in this cell.", "The ground state's Fermi level lies about 0.3 eV below a gap of about 3.2 eV, with 2 holes between them for every 24 atoms. It is a half-metal, with its gap in the minority spin. r²SCAN puts europium's filled 4f states too high, which often closes a gap, and then makes its magnetic order and spin polarisation unreliable. In that functional the crystal's electrons nearly fill whole bands, so the real one may well be a semiconductor."]}}